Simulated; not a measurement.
{"molecule": "CrI", "what": "How chromium monoiodide ionises, takes up an electron and breaks into ions, in the gas", "formula": "CrI", "about": "Each species is calculated as one molecule in vacuum, in its lowest form found. Molecules are chosen to fill series, and some have never been made.", "series": ["The ions of MI, in the gas", "The ions of CrX, in the gas", "The ions of CrIₙ, in the gas", "Ions by the loss of I from MI, in the gas", "Ions by the loss of X from CrX, in the gas", "Ions by the loss of I from CrIₙ, in the gas"], "method": {"program": "PySCF 2.15.1, with density fitting. Our own code converges most of its orbitals, by direct minimisation, moves the atoms, and does some of its sums in a faster order.", "structures": "Relaxed in ωB97X-D3(BJ) and def2-TZVP (def2-SVP on C and H past 12 atoms), with core potentials beyond Kr, and with diffuse s and p functions for an anion. Differences of its forces gave the harmonic vibrations. Hirshfeld's charges and spins rest on spherical, spin-restricted Hartree–Fock atoms in their ground configurations, with fractional fillings.", "search": "A neutral's shapes, conformers and spins were searched with the learned potential OrbMol-v2, and then with DFT. Each ion was relaxed in its likely spins, first in def2-SVP, from the neutral's structure, from forms that the potential proposed and, with up to 8 atoms, from stretched and bent ones. It's the lowest form that any start reached, even if its bonds changed. Other isomers weren't searched for, and may lie lower.", "energies": "Differences of single points on those structures, with all electrons and scalar relativity (X2C), in x2c-TZVPPall with diffuse s, p and d functions (on H, x2c-TZVPall with a diffuse s). Each electronic state is the lowest found in ωB97X-D3(BJ), and the other methods start from it. Open shells are unrestricted, and so is a singlet where that was found to lower it. The main method is ωB97M-V, whose VV10 term is added after convergence, and B2GP-PLYP is a double hybrid. Each species has the spin that is lowest in ωB97M-V, unless all three other functionals put another lower. PBE0, and r²SCAN more so, tend to spread a hole or an extra electron too widely, which makes such ions too stable. An anion counts only if it holds its electron, in ωB97M-V and at its own structure, since the energy of one that doesn't depends on the basis.", "CCSD(T)": "On BHandHLYP's determinant of the same state, in x2c-QZVPPall with diffuse s to f functions (on H, x2c-TZVPPall with diffuse s and p). The empty orbitals are cut to the natural ones with fillings over about 10⁻⁴, and MP2 adds the rest. The valence is correlated, with the outer core of groups 1 to 12 and the filled d shell of groups 13 and 14. It isn't extrapolated to a complete basis.", "shared_terms": "Every method's value includes the same spin–orbit shift, from two-component X2C with Boettger's screening, in a split-valence basis, with 30% exact and 70% non-collinear Slater exchange, whose spin part is scaled where a transition metal's spin would otherwise change. In tests that scaling itself lowered a state by up to 0.14 eV (2% of an ionisation energy), and which states had it isn't recorded. The shift can also miss much of a degenerate level's lowering, which matters most in small radicals of heavy metals. Adiabatic values and thresholds are for 0 K, with the same unscaled zero-point energies. Vertical ones have none. An affinity is positive where the anion lies below the neutral.", "neutrals_whose_search_was_refined_in_PBE0-D3(BJ)_in_dft": ["CrI"]}, "checks_against_measurements": ["On 24 measured vertical ionisation energies of transition metals' compounds (d⁰ and d¹⁰ halides and oxides, metallocenes and two carbonyls), ωB97M-V is off by a mean of 0.22 eV (2.3%), which passes the limit of 5% that was set beforehand, as do its trends. It had no case like this one, so this counts as unchecked.", "On 23 measured adiabatic ionisation energies of transition metals' compounds (small oxides, carbonyls, Cp compounds and three monofluorides), ωB97M-V is off by a mean of 0.22 eV (2.9%), which passes the limit of 5% that was set beforehand, as do its trends. It had no case like this one, so this counts as unchecked.", "On 36 measured adiabatic electron affinities of transition metals' compounds (mostly oxides and carbonyls, with only two halides), ωB97M-V is off by a mean of 0.20 eV (9.8%), which passes the limit of 12% that was set beforehand, as do its trends. It had no case like this one, so this counts as unchecked.", "On 14 measured vertical detachment energies (two thirds of them of metal halides' closed-shell anions), ωB97M-V is off by a mean of 0.13 eV (2.7%), but that is too few to judge. It gave no value for 1 more. Its mean signed error is -2.0%, and its largest is 0.22 eV. Its differences between related molecules are 17% off, and 5 of the 5 that are clearly not zero have the right sign. The other methods' mean errors are PBE0-D3(BJ) 11.1% on 14, r²SCAN-D4 15.0% on 14, B2GP-PLYP-D3(BJ) 5.4% on 14, CCSD(T) 1.2% on 14.", "On 16 measured thresholds of dissociative ionisation (of halomethanes, three hydrides and three carbonyls), ωB97M-V is off by a mean of 0.25 eV (2.1%), which passes the limit of 3% that was set beforehand, as do its trends. It had no case like this one, so this counts as unchecked.", "Vertical affinities and the other thresholds have no check of their own."], "check_of_the_search": "120 of these molecules, of up to 25 atoms, were drawn at random and calculated again from other starts, with twice the search. Of 63 main-group ones, 59 kept their ionisation energies and adiabatic affinity within 0.05 eV (about 0.5% of an ionisation energy), and in 1 a value changed by over 0.2 eV or only one search found the ion. Of 57 with a transition metal, 54 kept their ionisation energies and adiabatic affinity within 0.05 eV (about 0.5% of an ionisation energy), and in none a value changed by over 0.2 eV or only one search found the ion.", "check_in_a_second_code": "Psi4 1.11 repeated ωB97M-V's single points for 56 small molecules drawn at random, from its own first guess and with no search for the electronic state. Of 99 adiabatic ionisation energies and affinities, 88 agree within 0.02 eV (about 0.2% of an ionisation energy, or 1% of an affinity), and 9 differ by over 0.1 eV. In 8 of those Psi4's total energies are the higher, as they would be if it stopped in a higher state. The median difference is 0.3 meV. ", "doubts": ["ωB97X-D3(BJ)'s bonds from iodine to heavy atoms are often 1 to 2% shorter than PBE0-D3(BJ)'s, and probably too short and stiff. We estimate that this lowers every method's vertical affinity and detachment energy by about 0.05 eV for each iodine, and by up to 0.3 eV (10 to 17%) in SnI4.", "Some of these results are doubtful; see the notes after them."], "ionisation": {"vertical_ionisation_energy": {"eV": {"ωB97M-V": 7.97, "PBE0-D3(BJ)": 7.92, "r²SCAN-D4": 7.89, "B2GP-PLYP-D3(BJ)": 8.05, "CCSD(T)": 7.94}, "agreement": "They agree on its sign, and span 0.16 eV (2% of ωB97M-V's).", "of_which_eV": {"spin–orbit": -0.22}}, "adiabatic_ionisation_energy": {"eV": {"ωB97M-V": 7.96, "PBE0-D3(BJ)": 7.93, "r²SCAN-D4": 7.89, "B2GP-PLYP-D3(BJ)": 8.03, "CCSD(T)": 7.91}, "agreement": "They agree on its sign, and span 0.14 eV (2% of ωB97M-V's).", "of_which_eV": {"zero-point": 0.0, "spin–orbit": -0.2}}, "the_ion's_relaxation_from_the_neutral's_structure_in_ωB97M-V_eV": -0.02, "the_orbital_that_is_emptied_in_ωB97M-V": {"percent_on": {"I 5p": 62, "Cr 3d": 36}, "rms_radius_Å": 1.8, "without_that_electron_it_is_a": "quintet"}}, "attachment": {"vertical_electron_affinity": {"eV": {"ωB97M-V": 1.15, "PBE0-D3(BJ)": 1.25, "r²SCAN-D4": 1.32, "B2GP-PLYP-D3(BJ)": 1.14, "CCSD(T)": 1.25}, "agreement": "They agree on its sign, and span 0.18 eV (16% of ωB97M-V's).", "of_which_eV": {"spin–orbit": -0.02}}, "adiabatic_electron_affinity": {"eV": {"ωB97M-V": 1.28, "PBE0-D3(BJ)": 1.38, "r²SCAN-D4": 1.45, "B2GP-PLYP-D3(BJ)": 1.28, "CCSD(T)": 1.37}, "agreement": "They agree on its sign, and span 0.17 eV (13% of ωB97M-V's).", "of_which_eV": {"zero-point": 0.01, "spin–orbit": -0.01}}, "anion's_vertical_detachment_energy": {"eV": {"ωB97M-V": 1.38, "PBE0-D3(BJ)": 1.48, "r²SCAN-D4": 1.57, "B2GP-PLYP-D3(BJ)": 1.37, "CCSD(T)": 1.48}, "agreement": "They agree on its sign, and span 0.20 eV (14% of ωB97M-V's).", "of_which_eV": {"spin–orbit": -0.02}}, "the_ion's_relaxation_from_the_neutral's_structure_in_ωB97M-V_eV": -0.12, "the_extra_electron's_orbital_in_the_relaxed_anion_in_ωB97M-V": {"percent_on": {"Cr 4s": 57, "I 5p": 13, "Cr 3d": 13, "beyond the free atoms' filled and partly filled shells": 15}, "rms_radius_Å": 2.4, "without_that_electron_it_is_a": "sextet"}}, "breaking": {"a_threshold_is": "The least energy that an electron has to bring, for two parts at rest in their lowest forms. An ion can appear later than that, since no barrier or rate of breaking is calculated, and attachment happens only at the molecule's resonances, which aren't calculated either. A negative threshold means that the step gives out energy. To break a bond into neutrals or an ion pair, an electron usually has to excite the molecule first, which can take several eV more than the energy given. Only the breaks that are listed were calculated, and another, such as one within a ligand or the loss of H2 or HX, may need less.", "breaks": [{"parts": [{"species": "Cr", "name": "chromium atom", "spins": {"Cr": "septet", "Cr⁺": "sextet", "Cr⁻": "sextet"}, "in_ωB97M-V_eV": {"adiabatic ionisation energy": 6.77, "adiabatic electron affinity": 0.56}}, {"species": "I", "name": "iodine atom", "spins": {"I": "doublet", "I⁺": "triplet", "I⁻": "singlet"}, "in_ωB97M-V_eV": {"adiabatic ionisation energy": 10.32, "adiabatic electron affinity": 2.92}}], "thresholds": [{"bond dissociation energy at 0 K": "CrI → Cr + I", "eV": {"ωB97M-V": 2.64, "PBE0-D3(BJ)": 2.6, "r²SCAN-D4": 2.6, "B2GP-PLYP-D3(BJ)": 2.72, "CCSD(T)": 2.65}, "agreement": "They agree on its sign, and span 0.12 eV (5% of ωB97M-V's).", "of_which_eV": {"zero-point": -0.02, "spin–orbit": -0.28}}, {"dissociative ionisation": "e⁻ + CrI → Cr⁺ + I + 2 e⁻", "eV": {"ωB97M-V": 9.41, "PBE0-D3(BJ)": 9.67, "r²SCAN-D4": 9.96, "B2GP-PLYP-D3(BJ)": 9.49, "CCSD(T)": 9.43}, "agreement": "They agree on its sign, and span 0.55 eV (6% of ωB97M-V's).", "of_which_eV": {"zero-point": -0.02, "spin–orbit": -0.28}, "dissociation_energy_of_CrI⁺_into_these_in_ωB97M-V_eV": 1.45}, {"dissociative ionisation": "e⁻ + CrI → Cr + I⁺ + 2 e⁻", "eV": {"ωB97M-V": 12.97, "PBE0-D3(BJ)": 12.96, "r²SCAN-D4": 12.98, "B2GP-PLYP-D3(BJ)": 12.99, "CCSD(T)": 12.9}, "agreement": "They agree on its sign, and span 0.09 eV (1% of ωB97M-V's).", "of_which_eV": {"zero-point": -0.02, "spin–orbit": -0.49}, "dissociation_energy_of_CrI⁺_into_these_in_ωB97M-V_eV": 5.0}, {"dissociative attachment": "e⁻ + CrI → Cr⁻ + I", "eV": {"ωB97M-V": 2.08, "PBE0-D3(BJ)": 2.28, "r²SCAN-D4": 2.27, "B2GP-PLYP-D3(BJ)": 2.25, "CCSD(T)": 2.02}, "agreement": "They agree on its sign, and span 0.26 eV (12% of ωB97M-V's).", "of_which_eV": {"zero-point": -0.02, "spin–orbit": -0.28}, "dissociation_energy_of_CrI⁻_into_these_in_ωB97M-V_eV": 3.36}, {"dissociative attachment": "e⁻ + CrI → Cr + I⁻", "eV": {"ωB97M-V": -0.28, "PBE0-D3(BJ)": -0.37, "r²SCAN-D4": -0.41, "B2GP-PLYP-D3(BJ)": -0.19, "CCSD(T)": -0.29}, "agreement": "They agree on its sign, and span 0.22 eV (79% of ωB97M-V's).", "of_which_eV": {"zero-point": -0.02, "spin–orbit": 0.02}, "dissociation_energy_of_CrI⁻_into_these_in_ωB97M-V_eV": 1.0}, {"ion pair": "e⁻ + CrI → Cr⁺ + I⁻ + e⁻", "eV": {"ωB97M-V": 6.48, "PBE0-D3(BJ)": 6.7, "r²SCAN-D4": 6.96, "B2GP-PLYP-D3(BJ)": 6.57, "CCSD(T)": 6.49}, "agreement": "They agree on its sign, and span 0.48 eV (7% of ωB97M-V's).", "of_which_eV": {"zero-point": -0.02, "spin–orbit": 0.02}}]}], "notes": ["In ωB97M-V the lowest dissociative ionisation here is e⁻ + CrI → Cr⁺ + I + 2 e⁻, at 9.41 eV. It's the lowest in the other methods too.", "In ωB97M-V the lowest dissociative attachment here is e⁻ + CrI → Cr + I⁻, at -0.28 eV. It's the lowest in the other methods too."]}, "structures": [{"species": "CrI", "spin": "sextet", "⟨S²⟩_in_ωB97M-V": 8.76, "in_ωB97X-D3(BJ)": {"parts": [{"part": "Cr", "count": 1, "Hirshfeld_charge_e": 0.35, "Hirshfeld_spin": 4.92}, {"part": "I", "count": 1, "distances_Å": {"Cr–I": 2.539}, "Hirshfeld_charge_e": -0.35, "Hirshfeld_spin": 0.08}], "zero_point_energy_eV": 0.016, "harmonic_wavenumbers_cm⁻¹": "257", "atoms_Å": "Cr 0.000 0.000 0.000; I -0.036 0.904 2.373"}}, {"species": "CrI⁺", "spin": "quintet", "⟨S²⟩_in_ωB97M-V": 6.4, "spins_relaxed": ["singlet", "triplet", "quintet", "septet"], "starts_relaxed": {"by DFT": 10}, "in_ωB97X-D3(BJ)": {"parts": [{"part": "Cr", "count": 1, "Hirshfeld_charge_e": 0.83, "Hirshfeld_spin": 4.41}, {"part": "I", "count": 1, "distances_Å": {"Cr–I": 2.462}, "Hirshfeld_charge_e": 0.17, "Hirshfeld_spin": -0.41}], "zero_point_energy_eV": 0.017, "harmonic_wavenumbers_cm⁻¹": "271", "atoms_Å": "Cr 0.000 0.000 0.000; I -0.112 0.858 2.305"}}, {"species": "CrI⁻", "spin": "septet", "⟨S²⟩_in_ωB97M-V": 12.0, "spins_relaxed": ["singlet", "triplet", "quintet", "septet"], "electronic_energies_of_other_low_spins_over_this_one_eV": {"quintet": {"ωB97M-V": 0.14, "PBE0-D3(BJ)": 0.44, "r²SCAN-D4": 0.54, "B2GP-PLYP-D3(BJ)": 0.29, "note": "This is a mixture of spins (⟨S²⟩ is 6.74 in ωB97M-V), so the pure quintet's gap may differ much."}}, "starts_relaxed": {"by DFT": 10}, "in_ωB97X-D3(BJ)": {"parts": [{"part": "Cr", "count": 1, "Hirshfeld_charge_e": -0.43, "Hirshfeld_spin": 5.87}, {"part": "I", "count": 1, "distances_Å": {"Cr–I": 2.739}, "Hirshfeld_charge_e": -0.57, "Hirshfeld_spin": 0.13}], "zero_point_energy_eV": 0.01, "harmonic_wavenumbers_cm⁻¹": "156", "atoms_Å": "Cr 0.000 0.000 0.000; I -0.124 0.954 2.564"}}], "notes_on_the_results": {"doubts": ["The spin–orbit shift, which is only rough for a transition metal's ions, is 0.49 eV for e⁻ + CrI → Cr + I⁺ + 2 e⁻ (and over 0.1 eV for the adiabatic ionisation energy, the vertical ionisation energy and 3 more thresholds).", "The quintet of CrI⁻ lies too close to its septet to be sure of its spin."]}, "run_times": ["ωB97X-D3(BJ) relaxations of a neutral species, with its vibrations, and its single points in four functionals and with spin–orbit coupling, and its ions at that structure, its Hartree–Fock orbitals and its dipole in small fields, in PySCF, 3 runs (1 to 2 atoms): 39 to 327 s each on 4 vCPUs (AMD EPYC).", "CCSD(T) in a quadruple-zeta basis, in PySCF, 3 runs (2 atoms): 72 to 147 s each on 8 vCPUs (AMD EPYC).", "ωB97X-D3(BJ) relaxations of a cation, with its vibrations, and its single points in four functionals and with spin–orbit coupling, in PySCF, 3 runs (1 to 2 atoms): 21 to 296 s each on 4 vCPUs (AMD EPYC).", "ωB97X-D3(BJ) relaxations of an anion, with its vibrations, and its single points in four functionals and with spin–orbit coupling, in PySCF, 3 runs (1 to 2 atoms): 39 to 335 s each on 4 vCPUs (AMD EPYC).", "CCSD(T) in a quadruple-zeta basis, in PySCF, 6 runs (1 atoms): 11 to 45 s each on 4 vCPUs (AMD EPYC)."]}